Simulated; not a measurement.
{"formula": "C10H9CdNO8", "space_group": "P-1", "property": "spin–orbit splittings at the band edges", "method": {"name": "r²SCAN with spin–orbit coupling", "program": "dft", "known_error": "In our tests on 11 semiconductors with no atom heavier than tellurium, r²SCAN's split-off energies were typically 5% under the measured ones (in Carrier and Wei, arXiv:cond-mat/0403409), while its gaps are usually too narrow, and its spin splittings have had only one test against measurement (Sakano et al., arXiv:1205.3005)."}, "notes": ["The bands, and so the gap, were made self-consistent with spin–orbit coupling, with no atom moved.", "The crystal has an inversion, which with time reversal keeps every level twofold, so no band's spins are split.", "Coordinates of k are in the reciprocal axes of the conventional cell.", "The remaining notes are on the crystal's structure and ground state.", "The gap in r²SCAN+rVV10 is typically 20 to 30% too narrow, by our tests."], "values": {"r²SCAN_gap_without_the_coupling_eV": 3.14, "r²SCAN_gap_with_the_coupling_eV": 3.14, "valence_top_at": "zone-boundary point k = (0.5, −0.5, 0.5)", "conduction_bottom_at": "near k = (−0.08, 0.08, 0.33)", "valence_spin_splitting_meV": 0, "valence_spin_splitting_coefficient_α_eV_Å": 0, "conduction_spin_splitting_meV": 0, "conduction_spin_splitting_coefficient_α_eV_Å": 0}, "structure": {"cell": {"a": 4.876, "b": 10.729, "c": 11.918, "alpha": 114.87, "beta": 91.25, "gamma": 94.7}, "sites": [["N", "2i", 0.0567, 0.3249, 0.1689], ["H", "2i", 0.0404, 0.434, 0.0613], ["H", "2i", -0.0198, 0.7441, 0.5303], ["H", "2i", -0.0377, 0.9437, 0.3633], ["H", "2i", 0.0629, 0.2178, 0.2776], ["H", "2i", 0.2041, 0.9229, 0.4381], ["H", "2i", 0.2489, 0.7059, 0.4274], ["H", "2i", 0.2883, 0.1544, 0.1134], ["H", "2i", 0.3964, 0.2796, 0.0586], ["H", "2i", 0.4176, 0.4339, 0.6103], ["Cd", "2i", 0.4382, 0.8751, 0.2179], ["C", "2i", 0.0461, 0.1433, 0.9535], ["C", "2i", 0.0173, 0.6957, 0.7313], ["C", "2i", 0.0292, 0.5725, 0.8555], ["C", "2i", 0.185, 0.6062, 0.6484], ["C", "2i", 0.2176, 0.2244, 0.0764], ["C", "2i", 0.204, 0.4842, 0.7771], ["C", "2i", 0.1996, 0.7285, 0.5225], ["C", "2i", 0.2817, 0.5013, 0.6732], ["C", "2i", 0.313, 0.3735, 0.8076], ["C", "2i", 0.37, 0.86, 0.6099], ["O", "2i", 0.1116, 0.8856, 0.3551], ["O", "2i", 0.1669, 0.0646, 0.8635], ["O", "2i", 0.2058, 0.838, 0.0455], ["O", "2i", 0.2444, 0.3646, 0.9037], ["O", "2i", 0.2597, 0.6118, 0.5427], ["O", "2i", 0.32, 0.9673, 0.5954], ["O", "2i", 0.4731, 0.2979, 0.7311], ["O", "2i", 0.4592, 0.1396, 0.3112]], "relaxed_in": "r²SCAN+rVV10", "starting_structure": "a measured one from the Crystallography Open Database"}, "ground_state": {"method": "r²SCAN+rVV10", "program": "dft", "energy_above_hull_meV_per_atom": 205, "magnetic_order": "none"}, "notes_on_the_results": {"notes": ["Without the coupling, neither edge is a threefold level that lies clear of the other bands, so no split-off energy is given.", "The remaining notes are on the crystal's structure and ground state.", "Its volume ends 5% smaller than in the measured structure from which it began. The calculation leaves out thermal and zero-point expansion."]}, "run_times": {"this_property": ["r²SCAN single point, 2 runs (58 atoms): 8 s (16 k-points) and 27 s (72 k-points) on 16 vCPUs (AMD EPYC).", "r²SCAN single point with band energies, 2 runs (58 atoms, 16 k-points): 27 s (bands at 74 k-points) and 31 s (bands at 82 k-points) on 16 vCPUs (AMD EPYC).", "r²SCAN+SOC single point with band energies (58 atoms, 16 k-points, with a search for the band edges over many further k-points): 32 s on 16 vCPUs (AMD EPYC).", "Together these used 33 vCPU-minutes."]}}